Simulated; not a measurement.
{"formula": "InWO4", "space_group": "Cmmm", "property": "pair of antisites", "of": {"defect": "In and W on each other's sites", "charge": 0}, "method": {"name": "r²SCAN+U (U = 3 eV on W) supercell, relaxed in a fixed cell", "program": "dft", "known_error": "It wasn't checked against measurement; in our tests larger cells changed it by up to 0.52 eV, and may change it by more where the two atoms aren't neighbours or leave their sites."}, "notes": ["Two nearby atoms of unlike elements, from among In and W, were exchanged in a ferromagnetic supercell of 96 atoms that repeats every 11.5 Å, and all atoms were relaxed in the fixed cell.", "Only the neutral defect was calculated, though in a crystal with a gap a charged one may cost less.", "The values leave out spin–orbit coupling.", "The remaining notes are on the crystal's structure and ground state.", "The gap in r²SCAN+U may be too narrow, but a U on Mo or W can also open a gap in a crystal that is really a metal.", "The magnetic orders were compared without spin–orbit coupling, which is strong on W, and can change which is lowest.", "r²SCAN+U can choose the wrong magnetic order, or give one to a crystal that really has none.", "A U can give moments to a compound with one d electron that really has none, as it does the metal SrVO₃, and VO₂, whose ions really pair."], "caution": "Some of these results are doubtful; see the notes after them.", "values": {"energy_to_exchange_two_nearby_atoms_eV": 1.28}, "structure": {"cell": {"a": 6.641, "b": 6.765, "c": 3.235}, "sites": [["In", "2a", 0, 0, 0], ["W", "2c", 0.5, 0, 0.5], ["O", "4h", 0.2141, 0, 0.5], ["O", "4i", 0, 0.318, 0]], "relaxed_in": "r²SCAN+U (U = 3 eV on W)", "starting_structure": "a calculated one, made by putting other elements into a structure from the Materials Project or the Crystallography Open Database and relaxing it with the learned potential PET-OMat"}, "ground_state": {"method": "r²SCAN+U", "program": "dft", "energy_above_hull_meV_per_atom": 0, "magnetic_order": "ferromagnetic", "kind_of_order_is_decided_in_this_method": false}, "notes_on_the_results": {"notes": ["The cheapest pair is In–W (3.69 Å), whose exchange takes 1.28 eV.", "The mean distance to the atoms that were nearest to each site goes from 2.15 to 2.05 Å with W on In's site (6 O) and from 1.99 to 2.18 Å with In on W's site (6 O, which end at 2.02 to 2.33 Å).", "The exchanged atoms' moments: W +0.9 μB, against +0.4 on its own site. Each is counted in a sphere whose size follows the atom's shortest bond, so part of a change can come from that. The crystal's gap in r²SCAN+U is 2.06 eV, and the swap leaves no level deep in it, and no free electrons or holes. Its empty levels lie down to about 0.2 eV under the conduction band, and its filled levels lie up to about 0.2 eV above the valence band.", "With a U, electrons can settle in several states. Those beside the swap weren't fully searched, and no start moved an electron between atoms, so a lower state may have been missed.", "A learned potential (PET-OMat) gave DFT its first guesses, and found no other low minimum by pushing the atoms around this pair, leaving aside any in which it goes back. Also relaxed: In–W (3.75 Å), 0.15 eV higher.", "The remaining notes are on the crystal's structure and ground state.", "The magnetic order is undecided, since the lowest states are too close to rank with confidence.", "The gap depends on the order: in r²SCAN+U and on the same k-points, another state, with opposed spins and no net moment, has a gap that is 0.12 eV wider.", "A U works against bonds between atoms of Mo or W, and favours moments in their place. In this crystal, atoms of Mo or W have moments, and their polyhedra share edges or faces. Not all such neighbours really bond. But if these do, their moments, their couplings and the gap may be false, and a form with shorter bonds may be more stable. An oxide may also seem much more stable than it is: of 36 with such moments, the U lowered the energy above the hull in 28, and by over 100 meV per atom in 11."]}, "run_times": {"this_property": ["The learned potential PET-OMat, relaxations of a supercell with an antisite pair (96 atoms, 2 defect positions): 2.0 min on 16 vCPUs (AMD EPYC).", "r²SCAN+U relaxation in a fixed cell, 3 runs (96 atoms, 4 k-points, spin-polarised): from 57 s (5 steps) to 5.1 min (7 steps) on 16 vCPUs (AMD EPYC), summing to 8.3 min.", "r²SCAN+U single point, 4 runs (96 atoms, spin-polarised): from 47 s (4 k-points) to 90 s (16 k-points) on 16 vCPUs (AMD EPYC), summing to 4.5 min.", "r²SCAN+U single point, 2 runs (6 atoms, spin-polarised): 6 s (64 k-points) and 9 s (256 k-points) on 4 vCPUs (AMD EPYC).", "Together these used 4.0 vCPU-hours.", "Its runs, timed or not, include those on the perfect crystal."]}}